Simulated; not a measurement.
{"formula": "CsZr2(PO4)3", "space_group": "R-3c", "property": "effective masses", "method": {"name": "r²SCAN without spin–orbit coupling or phonons, as the bare bands' conductivity masses, averaged over each edge's carriers at 300 K", "program": "The DFT code and BoltzTraP2 26.3.1"}, "notes": ["A carrier's mass is the harmonic mean over directions.", "The distance to the next band is the least at one k-point, among the states within 0.1 eV of the edge.", "A density-of-states mass gives the effective density of states at 300 K, and can lie under the conductivity mass where a band isn't parabolic.", "Coordinates of k are in the reciprocal axes of the conventional cell.", "The remaining notes are on the crystal's structure and ground state.", "The gap in r²SCAN is typically 20 to 30% too narrow, by our tests."], "caution": "Some of these results are doubtful; see the notes after them.", "structure": {"cell": {"a": 8.619, "c": 25.093}, "sites": [["Cs", "6b", 0, 0, 0], ["Zr", "12c", 0, 0, 0.1531], ["P", "18e", 0.2823, 0, 0.25], ["O", "36f", 0.0262, 0.2051, 0.8965], ["O", "36f", 0.0674, 0.2177, 0.2032]], "relaxed_in": "r²SCAN", "starting_structure": "a measured one from the Crystallography Open Database"}, "values": {"electron_mass_mₑ": 5.2, "electron_masses_by_direction_mₑ": {"in the ab plane": 5.0, "along c": 5.6}, "electron_density_of_states_mass_mₑ": 6.0, "effective_density_of_conduction_states_at_300_K_per_cm3": 3.7e+20, "conduction_bottom_at": "near k = (0, 0, 0.7)", "distance_to_the_next_conduction_band_eV": 0.0, "hole_mass_mₑ": 8.0, "hole_masses_by_direction_mₑ": {"in the ab plane": 8.1, "along c": 7.7}, "hole_density_of_states_mass_mₑ": 6.6, "effective_density_of_valence_states_at_300_K_per_cm3": 4.2e+20, "valence_top_at": "Γ", "distance_to_the_next_valence_band_eV": 0.0}, "ground_state": {"method": "r²SCAN", "program": "dft", "energy_above_hull_meV_per_atom": 0, "magnetic_order": "none"}, "notes_on_the_results": {"on_the_method": {"known_error": "We have no test on bands as narrow as its electrons' and holes', whose masses depend strongly on the functional, and whose real carriers often hop as small polarons."}}, "run_times": {"this_property": ["r²SCAN single point with band energies, 6 runs (36 atoms, 25 k-points): from 8 s (bands at 10 k-points) to 87 s (bands at 320 k-points) on 16 vCPUs (AMD EPYC), summing to 4.2 min.", "r²SCAN single point with band energies (36 atoms, 25 k-points, bands at 1 k-point): 15 s on 4 vCPUs (AMD EPYC).", "BoltzTraP2, band interpolation and Boltzmann transport (36 atoms, 21 bands, 305 irreducible k-points): 11 s on 4 vCPUs (Intel Xeon).", "Together these used 69 vCPU-minutes."]}}